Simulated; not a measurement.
{"formula": "La3InO6", "space_group": "Cmc2_1", "property": "dielectric response", "method": {"name": "r²SCAN perturbation theory, at 0 K", "program": "dft", "known_error": "In our tests against measurements, in r²SCAN, electronic permittivities of main-group and closed-shell compounds were typically 4% too high (65 crystals), and static ones under 20 were 4% off (85, mostly measured at room temperature)."}, "notes": ["The indices and the reflectance, at normal incidence, hold well below the gap and above the vibrations, and the polarisability is by Clausius and Mossotti's relation. A single permittivity is a mean over directions, and the single index and the reflectance follow from the mean electronic permittivity. The principal indices are listed lowest first, and the birefringence is their spread.", "Tensors have x along a and y in the plane of a and b, and a Born tensor is that of the atom at its site's listed position, with a row for each direction of the field. An element's sites are numbered in the structure's order.", "The listed frequencies are harmonic, at Γ and transverse, with each degenerate set given once. Stability away from Γ wasn't calculated.", "The static permittivity is for a cell that keeps its shape, so it leaves out any part from a piezoelectric strain.", "The remaining notes are on the crystal's structure and ground state.", "The gap in r²SCAN is typically 20 to 30% too narrow, by our tests."], "caution": "Some of these results are doubtful; see the notes after them.", "values": {"static_permittivity": 17.7, "electronic_permittivity": 4.21, "ionic_permittivity": 13.5, "refractive_index": 2.05, "principal_refractive_indices": [2.024, 2.043, 2.084], "birefringence": 0.06, "reflectance_below_the_gap": 0.119, "electronic_polarisability_Å3_per_formula_unit": 20.3, "static_permittivity_tensor": [[18.4, 0, 0], [0, 17.5, 0], [0, 0, 17.3]], "electronic_permittivity_tensor": [[4.1, 0, 0], [0, 4.17, 0], [0, 0, 4.34]], "born_charges_e": [{"site": "La1", "mean": 4.01, "tensor": [[3.84, 0, 0], [0, 4.11, -0.14], [0, -0.07, 4.1]]}, {"site": "La2", "mean": 4.07, "tensor": [[4.16, 0.37, 0.25], [0.28, 4.03, -0.07], [0.17, -0.11, 4.04]]}, {"site": "In", "mean": 2.85, "tensor": [[2.55, 0, 0], [0, 2.8, -0.13], [0, -0.05, 3.2]]}, {"site": "O1", "mean": -2.44, "tensor": [[-2.2, 0, 0], [0, -2.4, -0.12], [0, -0.1, -2.73]]}, {"site": "O2", "mean": -2.35, "tensor": [[-2.35, 0, 0], [0, -2.51, 0.16], [0, 0.24, -2.18]]}, {"site": "O3", "mean": -2.68, "tensor": [[-2.75, -0.07, -0.18], [-0.06, -2.37, -0.17], [-0.15, -0.18, -2.9]]}, {"site": "O4", "mean": -2.44, "tensor": [[-2.33, 0.34, 0.11], [0.37, -2.65, -0.35], [0.25, -0.36, -2.33]]}], "infrared_active_frequencies_cm-1": [78, 90, 103, 105, 112, 117, 121, 129, 130, 142, 146, 169, 176, 188, 189, 205, 220, 221, 243, 246, 249, 265, 275, 276, 285, 292, 297, 299, 318, 329, 333, 346, 357, 426, 466, 471, 485, 487, 490, 509, 544, 565, 568, 583], "permittivity_that_each_adds": [0.1, 0.03, 0.0, 0.13, 0.06, 0.05, 0.0, 0.1, 0.99, 0.42, 1.03, 0.01, 0.17, 0.05, 0.0, 0.33, 0.02, 0.15, 3.02, 0.13, 2.96, 0.0, 2.1, 0.28, 0.01, 0.02, 0.01, 0.18, 0.2, 0.08, 0.35, 0.05, 0.1, 0.01, 0.02, 0.0, 0.08, 0.01, 0.06, 0.14, 0.06, 0.05, 0.0, 0.0], "other_optical_frequencies_cm-1": [57, 106, 116, 127, 153, 192, 234, 284, 293, 311, 350, 448, 516], "highest_polar_longitudinal_frequency_cm-1": 610}, "structure": {"cell": {"a": 9.466, "b": 11.902, "c": 5.842}, "sites": [["La", "4a", 0, 0.1034, 0], ["La", "8b", 0.1958, 0.3934, 0.0432], ["In", "4a", 0, 0.314, 0.5678], ["O", "4a", 0, 0.2823, 0.2256], ["O", "4a", 0, 0.4681, 0.734], ["O", "8b", 0.1594, 0.0135, 0.2732], ["O", "8b", 0.1595, 0.2365, 0.7569]], "relaxed_in": "r²SCAN", "starting_structure": "a calculated one from the Alexandria database"}, "ground_state": {"method": "r²SCAN", "program": "dft", "energy_above_hull_meV_per_atom": 29, "magnetic_order": "none"}, "notes_on_the_results": {"notes": ["The k-mesh may be coarse for the vibrations. It wasn't refined further, since a small error in their forces would change the static permittivity by under 4%.", "Of the 13.5 that the ions add to the mean permittivity, 3.02 comes from the vibration at 243 cm⁻¹ (kinetic energy 73% O and 22% La), 2.96 from that at 249 cm⁻¹ (81% O and 14% La) and 2.10 from that at 275 cm⁻¹ (89% O). The lowest vibration that adds 0.1 or more is at 78 cm⁻¹ (68% In, 21% La and 11% O), and adds 0.10. The polar vibrations' mean frequency, weighted by what each adds and taken over inverse squares, is 201 cm⁻¹.", "The lowest optical vibration's kinetic energy is 56% La and 37% In, and the highest one's 98% O."]}, "run_times": {"this_property": ["r²SCAN DFPT Γ-point phonons, permittivity and Born charges with their ground state (20 atoms, 32 k-points, further k-points of its own for the field's response): 1.7 min on 16 vCPUs (AMD EPYC)."]}}